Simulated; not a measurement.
{"formula": "SrIn2S4", "space_group": "Fddd", "property": "point defect", "of": {"defect": "interstitial H"}, "method": {"name": "r²SCAN+rVV10 supercell at one k-point, searched from several starting structures in PBEsol, corrected for its size, and set against HSE06's band edges", "program": "VASP 6.6.1, with our DFT code for the band edges and the permittivity, and pydefect 0.10.1 for the correction", "known_error": "Hydrogen's levels were 0.07 eV from measured ones on average in eight semiconductors, though in wide gaps it came out deep where a shallow state is also seen; formation energies were 0.5 eV off for Schottky and Frenkel pairs, nearly all in halides, and a like calculation of neutral oxygen vacancies was 0.8 eV off."}, "notes": ["Charges from +1 to −1 were calculated, in a supercell of 56 atoms whose images lie 12.3 Å apart. There, at one mean-value k-point, away from Γ, VASP relaxed eleven defect structures with PBEsol, and then, with r²SCAN+rVV10, the best at each charge that the defect held. A relaxation stops, often at its first step in the second functional, once it is predicted to gain under 4 meV more in the first or 8 meV in the second, and that gain is counted. One that runs out of steps may have up to 50 meV left. The size correction (after Kumagai and Oba) uses a static permittivity of 8.1 to 10.9 by axis.", "Only its likeliest places were calculated, so a lower one may have been missed. Only the nearest neighbours are listed, so longer bonds may be left out. HSE06 often makes so wide a gap too narrow, by a few tenths of an eV or, in the widest, by over 2 eV, so levels may lie further from one edge or both than is given, and one just inside the true gap may be missed. The edges' error also passes into the formation energies of charged states, and of those with a shallow or localised carrier.", "The remaining notes are on the crystal's structure and ground state.", "The gap in r²SCAN+rVV10 is typically 20 to 30% too narrow, by our tests."], "structure": {"origin_choice": 2, "cell": {"a": 13.066, "b": 20.901, "c": 21.098}, "sites": [["Sr", "8a", 0.125, 0.125, 0.125], ["Sr", "8b", 0.125, 0.125, 0.625], ["Sr", "16f", 0.125, 0.3717, 0.125], ["In", "32h", 0.0911, 0, 0.9464], ["In", "32h", 0.1242, 0.2507, 0.488], ["S", "32h", -0.0011, 0.0895, 0.9997], ["S", "32h", 0.006, 0.0016, 0.1565], ["S", "32h", 0.0014, 0.0888, 0.5], ["S", "32h", 0.0182, -0.0014, 0.6628]], "relaxed_in": "r²SCAN+rVV10", "starting_structure": "a measured one from the Crystallography Open Database"}, "values": {"host_band_gap_eV": 3.22, "stable_charges": [1, -1], "transition_levels": [{"charges": "+1/-1", "above_valence_band_eV": 2.2, "below_conduction_band_eV": 1.02}], "formation_energy_with_fermi_level_at_valence_band_top_eV": {"+1": -0.38, "-1": 4.01}, "formation_energy_with_fermi_level_in_mid_gap_eV": 1.23, "growth_for_these_energies": {"favours_the_defect": "most", "chemical_potentials_from_elements_at_0_K_eV": {"H": -0.71}, "in_equilibrium_with": ["H₂ gas at 1000 K and 1 bar"]}}, "ground_state": {"method": "r²SCAN+rVV10", "program": "our DFT code", "energy_above_hull_meV_per_atom": 0, "magnetic_order": "none"}, "notes_on_the_results": {"notes": ["Aligned by the mean electrostatic potential, HSE06's valence-band top lies 0.39 eV below r²SCAN+rVV10's, and its conduction-band bottom 0.17 eV above r²SCAN+rVV10's, whose gap is 2.66 eV with the supercell's settings. Unless it is said below, a deep level stays put while those edges move, so its depth changes by that edge's shift.", "The level (+1/−1) takes more than one electron at once (negative U), and there the charge 0 lies 0.27 eV higher with its electron self-trapped (and its self-interaction taken out).", "At a charge of +1, it has 1 S at 1.33 Å. At a charge of −1, it has 1 In at 1.82 Å, and one In atom has moved 0.7 Å towards it.", "The following capture's numbers are only for information, and aren't settled, since one of its two states is never stable. At a charge of 0 the defect can capture a hole from the valence-band top, which frees 2.47 eV. The atoms then move, by 6.4 amu^½ Å in mass-weighted distance, and give 1.00 eV to phonons, so the emission peaks at 1.47 eV. Of that relaxation, 0.16 eV is the correction for the cell's size, mostly for the ions' polarisation beyond it. The motion and its forces are only those within the cell. By the forces that set off that motion, the phonons' mean energy is 37 meV, and so the Huang–Rhys factor is 27. That makes the band 0.45 eV wide at half its height in the cold, and 0.58 eV at 300 K. The two states' parabolas cross 0.54 eV up, which is the classical barrier to capture without light. Any error in HSE06's gap passes into these energies. This capture is at the level (+1/0), 2.47 eV above the valence-band top and 0.75 eV below the conduction-band bottom. That isn't among the levels above, since the state at a charge of 0 misses being stable by 0.27 eV where it comes nearest. In that state the electron traps itself. 42% of its orbital is on one In, with 31% in all on three S nearby. The In's 4 bonds to S, of 2.39 to 2.68 Å, lengthen by between 0.08 and 0.21 Å. The In moves 0.32 Å relative to those neighbours. Farther out, one H at 3.51 Å moves most, by 1.19 Å.", "With the Fermi level at the valence-band top, the formation energy is 2.09 eV at a charge of 0. By these runs that charge is never stable.", "H₂ is taken as no richer than at 1000 K and 1 bar, and all else is at 0 K. Steam and hydrogen's other gaseous compounds are counted only as solids at 0 K, so in a crystal that hydrogen reduces easily the true formation energy is higher. With the Fermi level less than 0.38 eV above the valence-band top its energy is below zero, so it would form until it had pushed the Fermi level back."]}, "run_times": {"this_property": ["Our DFT code, r²SCAN single point, 2 runs (56 atoms): 15 s (2×2×2 k-mesh) and 24 s (3×3×3 k-mesh) on 16 vCPUs (AMD EPYC).", "Our DFT code, r²SCAN single point with band energies, 2 runs (56 atoms, 2×2×2 k-mesh): 33 s (bands at 11 k-points) and 68 s (bands at 36 k-points) on 16 vCPUs (AMD EPYC).", "Our DFT code, HSE06 single point with band energies (56 atoms, 4 k-points, bands at 2 k-points): 4.2 min on 32 vCPUs (AMD EPYC).", "Our DFT code, r²SCAN single point with band energies (56 atoms, 3×3×3 k-mesh, bands at 4 k-points): 26 s on 16 vCPUs (AMD EPYC).", "Our DFT code, r²SCAN DFPT Γ-point phonons, permittivity and Born charges with their ground state (56 atoms, 16 k-points, further k-points of its own for the field's response): 10 min on 16 vCPUs (AMD EPYC).", "pydefect, finite-size charge corrections, 16 runs: 2 to 4 s each on 4 vCPUs (Intel Xeon), summing to 44 s.", "Its runs, timed or not, include those on the perfect crystal, and any on an element, but not those behind its hull of competing phases."]}}